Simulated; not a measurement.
{"formula": "ThMn2Si2", "space_group": "I4/mmm", "property": "magnetic moments under pressure", "method": {"name": "r²SCAN, from cells of slightly less and more volume with the shape and atoms relaxed, at 0 K", "program": "dft", "known_error": "In our tests of r²SCAN on three strongly magnetic metals, the net moment's fall with pressure was within 12% of the measured one in two of them, but three times too small in YFe₂, and in 29 crystals whose d ln m/d ln V was 1 or more, another meta-GGA found no magnetic order in half, and typically differed by a factor of two in the rest."}, "notes": ["r²SCAN can give V, Cr or Mn moments that are too large, or that the real metal lacks, and may then make it far too soft. In one test, on ten metals in which a third or more of the atoms were of those elements and had at least 1 μB, three bulk moduli were 24 to 43% below the measured ones, and the rest within 18%.", "The values leave out spin–orbit coupling.", "The remaining notes are on the crystal's structure and ground state.", "r²SCAN can give a metal moments that are too large, or that the real one lacks, and can choose the wrong order.", "r²SCAN's large moments on Mn made several metals' volumes over 5% too large in our tests."], "caution": "The crystal's structure or ground state is in some doubt; see the notes after the results.", "values": {"log_moment_slope_with_log_volume": 0.91, "hydrostatic_bulk_modulus_GPa": 105}, "structure": {"cell": {"a": 4.065, "c": 10.685}, "sites": [["Th", "2a", 0, 0, 0], ["Mn", "4d", 0, 0.5, 0.25], ["Si", "4e", 0, 0, 0.3836]], "relaxed_in": "r²SCAN", "starting_structure": "a measured one from the Crystallography Open Database"}, "ground_state": {"method": "r²SCAN", "program": "dft", "energy_above_hull_meV_per_atom": 0, "magnetic_order": "antiferromagnetic"}, "notes_on_the_results": {"notes": ["With 2% less and more volume (steps of 0.02 in ln V), and the shape and atoms relaxed, in the same magnetic order, the pressure changes by +2.19 and −2.01 GPa, which is a bulk modulus of 105 GPa. Each 1% of volume changes a by 0.30% and c by 0.41%.", "The integral of the spin density's size, which is 1.55 μB per atom, changes by −1.86% when squeezed and by +1.77% when stretched, so d ln m/d ln V is 0.91.", "The remaining notes are on the crystal's structure and ground state.", "Its volume ends 6% larger than in the measured structure from which it began, which is beyond the usual error."]}, "run_times": {"this_property": ["r²SCAN relaxation in a fixed cell, 5 runs (10 atoms, 486 k-points, spin-polarised): from 15 s to 20 s (both of those: 3 steps) on 16 vCPUs (AMD EPYC), summing to 88 s."]}}